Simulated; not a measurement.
{"material": "amorphous Ta₀.₈Sr₀.₂O₂.₂ on GaN", "family": "amorphous insulators on GaN and silicon carbide", "design": {"channel": "GaN", "host": "Ta", "guest": "Sr", "share": 0.2, "nitrogen": 0}, "what": "one periodic stack of amorphous Ta₀.₈Sr₀.₂O₂.₂ and GaN(0001), with two interfaces", "formula": "Ga120Sr6Ta24H18N120O75", "method": "Quenched from the melt with the learned potential PET-MAD, and partly relaxed in r²SCAN with the channel's inner planes held. The barriers use this stack's line-up, HSE06 edges for the channel, and dielectric-dependent PBE0 edges for the vibrating glass. The channel is two mirrored halves, whose backs are capped with hydrogen and face each other across a gap.", "check_against_measurements": {"summary": "Barriers for holes were compared with 18 photoemission values from three groups, mostly of simple oxides on GaN. A change of insulator within one group's values was 0.63 eV off, against 1.03 eV for predicting no change, but among the metal oxides alone it was hardly better than predicting no change. Barriers for electrons failed the same check (1.6 eV off, no better than no change), and oxynitrides, the interface's own dipole and the other properties are unchecked.", "properties": {"barrier for holes": {"bar": "missed, with an error in a change of 0.63 eV, where 0.5 was allowed and predicting no change gives 1.03", "least_change_taken_as_resolved": "0.65 eV"}}, "failed": {"barrier for electrons": "an error in a change of 1.63 eV, against a bar of 0.50 and 1.60 for predicting no change"}}, "known_limit": "Against 12 measured cases on GaN and SiC, ten of this method's conduction edges were within about 0.8 eV, as often high as low. MgO's was about 3 eV too low, and that of an oxide of Al and Ti 1.5 eV too high. So a change in the barrier for electrons between insulators was no better than predicting none.", "caveats": ["By our own rule, a cell is partly crystallised if its cations' strongest Bragg peak is over half a perfect crystal's. Glassy ones have 0.15 to 0.4 of it, and some lie between.", "The hybrid's gaps of these glasses can miss those of real films by about 2 eV either way. Silica's is 9.9 eV against a measured 8.9 (Afanas'ev and Stesmans, 2000), and MgO's barriers on GaN are 2.3 eV for holes and 0.1 for electrons, against a measured 1.2 and 2.8 (Supardan and colleagues, 2019)."], "against_photoemission": "This very pair wasn't compared. In the check's Ta₂O₅ on GaN, the insulator's conduction edge over the channel's valence edge is 0.78 eV above one group's measured value, and the barrier for holes is 0.44 eV above one group's measured value. This design may miss by another amount.", "quench_ps": 13.8, "partly_crystallised": false, "strongest_bragg_peak_of_the_cations": 0.226, "barriers_ev": {"electrons": 1.89, "holes": 0.857}, "r2scan_gap_at_one_k_point_ev": 2.237, "largest_force_left_ev_angstrom": 0.063, "structure_from_learned_potential": {"lattice_angstrom": [[9.567, 5.524, 0.0], [-9.567, 5.524, 0.0], [0.0, 0.0, 47.205]], "sites_fractional": [["Ga", 0.0035, 0.5015, 0.5872], ["Ga", 0.1683, 0.8392, 0.5963], ["Ga", 0.0049, 0.0075, 0.5946], ["Ga", 0.1729, 0.3366, 0.5951], ["Ga", 0.3413, 0.6719, 0.5931], ["Ga", 0.336, 0.1666, 0.5957], ["Ga", 0.5042, 0.504, 0.5954], ["Ga", 0.6728, 0.8346, 0.5967], ["Ga", 0.5032, 0.0009, 0.594], ["Ga", 0.6677, 0.3354, 0.5933], ["Ga", 0.838, 0.6699, 0.593], ["Ga", 0.833, 0.1656, 0.5932], ["N", 0.1705, 0.6714, 0.5817], ["N", 0.3365, 0.9999, 0.5809], ["N", 0.1728, 0.1731, 0.5805], ["N", 0.3363, 0.5022, 0.5805], ["N", 0.5086, 0.8369, 0.5809], ["N", 0.5011, 0.3361, 0.5816], ["N", 0.6696, 0.668, 0.5809], ["N", 0.8351, 0.0004, 0.5809], ["N", 0.6685, 0.1695, 0.5797], ["N", 0.8363, 0.5015, 0.5801], ["N", 0.0025, 0.8379, 0.5807], ["N", 0.0041, 0.334, 0.581], ["Ga", 0.1692, 0.6698, 0.539], ["Ga", 0.3339, 0.0003, 0.5398], ["Ga", 0.1678, 0.1674, 0.5396], ["Ga", 0.3339, 0.4997, 0.5395], ["Ga", 0.5025, 0.8346, 0.5396], ["Ga", 0.499, 0.3334, 0.5399], ["Ga", 0.6662, 0.6671, 0.5397], ["Ga", 0.8332, 0.9989, 0.5397], ["Ga", 0.6664, 0.1666, 0.539], ["Ga", 0.8319, 0.5, 0.5383], ["Ga", 0.0009, 0.8346, 0.5396], ["Ga", 0.0008, 0.3314, 0.5387], ["N", 0.0, 0.5, 0.5258], ["N", 0.1667, 0.8333, 0.5258], ["N", 0.0, 0.0, 0.5258], ["N", 0.1667, 0.3333, 0.5258], ["N", 0.3333, 0.6667, 0.5258], ["N", 0.3333, 0.1667, 0.5258], ["N", 0.5, 0.5, 0.5258], ["N", 0.6667, 0.8333, 0.5258], ["N", 0.5, 0.0, 0.5258], ["N", 0.6667, 0.3333, 0.5258], ["N", 0.8333, 0.6667, 0.5258], ["N", 0.8333, 0.1667, 0.5258], ["Ga", 0.0, 0.5, 0.4843], ["Ga", 0.1667, 0.8333, 0.4843], ["Ga", 0.0, 0.0, 0.4843], ["Ga", 0.1667, 0.3333, 0.4843], ["Ga", 0.3333, 0.6667, 0.4843], ["Ga", 0.3333, 0.1667, 0.4843], ["Ga", 0.5, 0.5, 0.4843], ["Ga", 0.6667, 0.8333, 0.4843], ["Ga", 0.5, 0.0, 0.4843], ["Ga", 0.6667, 0.3333, 0.4843], ["Ga", 0.8333, 0.6667, 0.4843], ["Ga", 0.8333, 0.1667, 0.4843], ["N", 0.1667, 0.6667, 0.4708], ["N", 0.3333, 1.0, 0.4708], ["N", 0.1667, 0.1667, 0.4708], ["N", 0.3333, 0.5, 0.4708], ["N", 0.5, 0.8333, 0.4708], ["N", 0.5, 0.3333, 0.4708], ["N", 0.6667, 0.6667, 0.4708], ["N", 0.8333, 1.0, 0.4708], ["N", 0.6667, 0.1667, 0.4708], ["N", 0.8333, 0.5, 0.4708], ["N", 0.0, 0.8333, 0.4708], ["N", 1.0, 0.3333, 0.4708], ["Ga", 0.1667, 0.6667, 0.4293], ["Ga", 0.3333, 1.0, 0.4293], ["Ga", 0.1667, 0.1667, 0.4293], ["Ga", 0.3333, 0.5, 0.4293], ["Ga", 0.5, 0.8333, 0.4293], ["Ga", 0.5, 0.3333, 0.4293], ["Ga", 0.6667, 0.6667, 0.4293], ["Ga", 0.8333, 1.0, 0.4293], ["Ga", 0.6667, 0.1667, 0.4293], ["Ga", 0.8333, 0.5, 0.4293], ["Ga", 0.0, 0.8333, 0.4293], ["Ga", 1.0, 0.3333, 0.4293], ["N", 0.0, 0.5, 0.4158], ["N", 0.1667, 0.8333, 0.4158], ["N", 0.0, 0.0, 0.4158], ["N", 0.1667, 0.3333, 0.4158], ["N", 0.3333, 0.6667, 0.4158], ["N", 0.3333, 0.1667, 0.4158], ["N", 0.5, 0.5, 0.4158], ["N", 0.6667, 0.8333, 0.4158], ["N", 0.5, 0.0, 0.4158], ["N", 0.6667, 0.3333, 0.4158], ["N", 0.8333, 0.6667, 0.4158], ["N", 0.8333, 0.1667, 0.4158], ["Ga", 0.0, 0.5, 0.3743], ["Ga", 0.1667, 0.8333, 0.3743], ["Ga", 0.0, 0.0, 0.3743], ["Ga", 0.1667, 0.3333, 0.3743], ["Ga", 0.3333, 0.6667, 0.3743], ["Ga", 0.3333, 0.1667, 0.3743], ["Ga", 0.5, 0.5, 0.3743], ["Ga", 0.6667, 0.8333, 0.3743], ["Ga", 0.5, 0.0, 0.3743], ["Ga", 0.6667, 0.3333, 0.3743], ["Ga", 0.8333, 0.6667, 0.3743], ["Ga", 0.8333, 0.1667, 0.3743], ["N", 0.1667, 0.6667, 0.3607], ["N", 0.3333, 1.0, 0.3607], ["N", 0.1667, 0.1667, 0.3607], ["N", 0.3333, 0.5, 0.3607], ["N", 0.5, 0.8333, 0.3607], ["N", 0.5, 0.3333, 0.3607], ["N", 0.6667, 0.6667, 0.3607], ["N", 0.8333, 1.0, 0.3607], ["N", 0.6667, 0.1667, 0.3607], ["N", 0.8333, 0.5, 0.3607], ["N", 0.0, 0.8333, 0.3607], ["N", 1.0, 0.3333, 0.3607], ["H", 0.3333, 1.0, 0.3391], ["H", 0.1667, 0.1667, 0.3391], ["H", 0.3333, 0.5, 0.3391], ["H", 0.5, 0.8333, 0.3391], ["H", 0.6667, 0.6667, 0.3391], ["H", 0.6667, 0.1667, 0.3391], ["H", 0.8333, 0.5, 0.3391], ["H", 0.0, 0.8333, 0.3391], ["H", 1.0, 0.3333, 0.3391], ["Ga", 0.0007, 0.5014, 0.9994], ["Ga", 0.165, 0.8348, 0.0015], ["Ga", 0.9943, 0.9965, 0.9974], ["Ga", 0.1671, 0.3315, 0.9981], ["Ga", 0.3311, 0.6647, 0.0032], ["Ga", 0.3327, 0.1674, 0.0002], ["Ga", 0.4982, 0.5012, 0.0001], ["Ga", 0.6649, 0.8346, 0.0008], ["Ga", 0.4978, 0.9982, 0.0028], ["Ga", 0.6658, 0.3322, 0.0018], ["Ga", 0.8338, 0.669, 0.0006], ["Ga", 0.8306, 0.1628, 0.9973], ["N", 0.1643, 0.6672, 0.0142], ["N", 0.3325, 0.0027, 0.0146], ["N", 0.1625, 0.1627, 0.0122], ["N", 0.3301, 0.4958, 0.0142], ["N", 0.4992, 0.8326, 0.0155], ["N", 0.4989, 0.3341, 0.0137], ["N", 0.6651, 0.6668, 0.013], ["N", 0.8325, 0.0003, 0.0134], ["N", 0.6678, 0.1653, 0.0136], ["N", 0.8332, 0.5003, 0.0136], ["N", 0.9987, 0.836, 0.014], ["N", 0.999, 0.3318, 0.0111], ["Ga", 0.166, 0.6667, 0.0554], ["Ga", 0.3331, 0.0007, 0.0555], ["Ga", 0.1654, 0.1656, 0.0541], ["Ga", 0.3326, 0.4985, 0.0552], ["Ga", 0.5006, 0.8334, 0.056], ["Ga", 0.4996, 0.3333, 0.0551], ["Ga", 0.6665, 0.6667, 0.0548], ["Ga", 0.834, 0.0006, 0.0545], ["Ga", 0.6679, 0.1664, 0.055], ["Ga", 0.8339, 0.5005, 0.0549], ["Ga", 0.9998, 0.8347, 0.0549], ["Ga", 0.9999, 0.3327, 0.0537], ["N", 0.0, 0.5, 0.0686], ["N", 0.1667, 0.8333, 0.0686], ["N", 0.0, 0.0, 0.0686], ["N", 0.1667, 0.3333, 0.0686], ["N", 0.3333, 0.6667, 0.0686], ["N", 0.3333, 0.1667, 0.0686], ["N", 0.5, 0.5, 0.0686], ["N", 0.6667, 0.8333, 0.0686], ["N", 0.5, 0.0, 0.0686], ["N", 0.6667, 0.3333, 0.0686], ["N", 0.8333, 0.6667, 0.0686], ["N", 0.8333, 0.1667, 0.0686], ["Ga", 0.0, 0.5, 0.11], ["Ga", 0.1667, 0.8333, 0.11], ["Ga", 0.0, 0.0, 0.11], ["Ga", 0.1667, 0.3333, 0.11], ["Ga", 0.3333, 0.6667, 0.11], ["Ga", 0.3333, 0.1667, 0.11], ["Ga", 0.5, 0.5, 0.11], ["Ga", 0.6667, 0.8333, 0.11], ["Ga", 0.5, 0.0, 0.11], ["Ga", 0.6667, 0.3333, 0.11], ["Ga", 0.8333, 0.6667, 0.11], ["Ga", 0.8333, 0.1667, 0.11], ["N", 0.1667, 0.6667, 0.1236], ["N", 0.3333, 1.0, 0.1236], ["N", 0.1667, 0.1667, 0.1236], ["N", 0.3333, 0.5, 0.1236], ["N", 0.5, 0.8333, 0.1236], ["N", 0.5, 0.3333, 0.1236], ["N", 0.6667, 0.6667, 0.1236], ["N", 0.8333, 1.0, 0.1236], ["N", 0.6667, 0.1667, 0.1236], ["N", 0.8333, 0.5, 0.1236], ["N", 0.0, 0.8333, 0.1236], ["N", 1.0, 0.3333, 0.1236], ["Ga", 0.1667, 0.6667, 0.1651], ["Ga", 0.3333, 1.0, 0.1651], ["Ga", 0.1667, 0.1667, 0.1651], ["Ga", 0.3333, 0.5, 0.1651], ["Ga", 0.5, 0.8333, 0.1651], ["Ga", 0.5, 0.3333, 0.1651], ["Ga", 0.6667, 0.6667, 0.1651], ["Ga", 0.8333, 1.0, 0.1651], ["Ga", 0.6667, 0.1667, 0.1651], ["Ga", 0.8333, 0.5, 0.1651], ["Ga", 0.0, 0.8333, 0.1651], ["Ga", 1.0, 0.3333, 0.1651], ["N", 0.0, 0.5, 0.1786], ["N", 0.1667, 0.8333, 0.1786], ["N", 0.0, 0.0, 0.1786], ["N", 0.1667, 0.3333, 0.1786], ["N", 0.3333, 0.6667, 0.1786], ["N", 0.3333, 0.1667, 0.1786], ["N", 0.5, 0.5, 0.1786], ["N", 0.6667, 0.8333, 0.1786], ["N", 0.5, 0.0, 0.1786], ["N", 0.6667, 0.3333, 0.1786], ["N", 0.8333, 0.6667, 0.1786], ["N", 0.8333, 0.1667, 0.1786], ["Ga", 0.0, 0.5, 0.2201], ["Ga", 0.1667, 0.8333, 0.2201], ["Ga", 0.0, 0.0, 0.2201], ["Ga", 0.1667, 0.3333, 0.2201], ["Ga", 0.3333, 0.6667, 0.2201], ["Ga", 0.3333, 0.1667, 0.2201], ["Ga", 0.5, 0.5, 0.2201], ["Ga", 0.6667, 0.8333, 0.2201], ["Ga", 0.5, 0.0, 0.2201], ["Ga", 0.6667, 0.3333, 0.2201], ["Ga", 0.8333, 0.6667, 0.2201], ["Ga", 0.8333, 0.1667, 0.2201], ["N", 0.1667, 0.6667, 0.2336], ["N", 0.3333, 1.0, 0.2336], ["N", 0.1667, 0.1667, 0.2336], ["N", 0.3333, 0.5, 0.2336], ["N", 0.5, 0.8333, 0.2336], ["N", 0.5, 0.3333, 0.2336], ["N", 0.6667, 0.6667, 0.2336], ["N", 0.8333, 1.0, 0.2336], ["N", 0.6667, 0.1667, 0.2336], ["N", 0.8333, 0.5, 0.2336], ["N", 0.0, 0.8333, 0.2336], ["N", 1.0, 0.3333, 0.2336], ["H", 0.3333, 1.0, 0.2552], ["H", 0.1667, 0.1667, 0.2552], ["H", 0.3333, 0.5, 0.2552], ["H", 0.5, 0.8333, 0.2552], ["H", 0.6667, 0.6667, 0.2552], ["H", 0.6667, 0.1667, 0.2552], ["H", 0.8333, 0.5, 0.2552], ["H", 0.0, 0.8333, 0.2552], ["H", 1.0, 0.3333, 0.2552], ["O", 0.4431, 0.6798, 0.9126], ["O", 0.5713, 0.5935, 0.878], ["O", 0.3184, 0.1406, 0.6337], ["O", 0.3464, 0.1745, 0.9594], ["O", 0.6855, 0.4791, 0.744], ["O", 0.6547, 0.2036, 0.7473], ["O", 0.4645, 0.9711, 0.9642], ["O", 0.4963, 0.5229, 0.6342], ["O", 0.2363, 0.1649, 0.7454], ["O", 0.279, 0.911, 0.8616], ["O", 0.3608, 0.4084, 0.8374], ["Ta", 0.9008, 0.2705, 0.8802], ["O", 0.3622, 0.6789, 0.6316], ["O", 0.1716, 0.8607, 0.9629], ["O", 0.0321, 0.046, 0.6322], ["Ta", 0.1611, 0.0095, 0.6551], ["Ta", 0.4745, 0.8145, 0.9416], ["O", 0.4015, 0.8882, 0.8102], ["Ta", 0.2068, 0.0339, 0.8744], ["O", 0.875, 0.1682, 0.7277], ["O", 0.4872, 0.4878, 0.9608], ["Ta", 0.948, 0.6233, 0.9382], ["O", 0.4779, 0.2923, 0.7068], ["O", 0.2104, 0.4579, 0.7577], ["Ta", 0.6916, 0.1341, 0.7136], ["Ta", 0.9356, 0.0095, 0.8549], ["O", 0.201, 0.3225, 0.9597], ["Ta", 0.731, 0.3765, 0.77], ["O", 0.0157, 0.8879, 0.8621], ["Sr", 0.8289, 0.6457, 0.8736], ["Ta", 0.3418, 0.5249, 0.6523], ["O", 0.1117, 0.3852, 0.7099], ["Ta", 0.4522, 0.9509, 0.8451], ["O", 0.2735, 0.5977, 0.6816], ["O", 0.1857, 0.3737, 0.6348], ["Ta", 0.6966, 0.3341, 0.8298], ["O", 0.9054, 0.0971, 0.8979], ["Ta", 0.4371, 0.3929, 0.8696], ["Ta", 0.824, 0.9975, 0.9349], ["O", 0.2243, 0.9494, 0.688], ["Ta", 0.6429, 0.2981, 0.9251], ["O", 0.3777, 0.0152, 0.7325], ["O", 0.8205, 0.1345, 0.9583], ["Sr", 0.2299, 0.6536, 0.8871], ["O", 0.4139, 0.4909, 0.69], ["O", 0.9544, 0.9866, 0.9586], ["Ta", 0.3053, 0.115, 0.7153], ["Sr", 0.3773, 0.8577, 0.6847], ["O", 0.4894, 0.8232, 0.8635], ["O", 0.9462, 0.8742, 0.6727], ["Ta", 0.305, 0.5367, 0.7204], ["O", 0.3138, 0.3772, 0.9016], ["O", 0.7494, 0.8559, 0.8577], ["O", 0.633, 0.9372, 0.9142], ["O", 0.0128, 0.2257, 0.7786], ["O", 0.3526, 0.7117, 0.7304], ["O", 0.6908, 0.6175, 0.6897], ["Ta", 0.6165, 0.777, 0.8889], ["O", 0.352, 0.6721, 0.965], ["O", 0.7055, 0.8242, 0.6355], ["O", 0.8331, 0.6495, 0.6317], ["O", 0.6082, 0.9471, 0.7147], ["O", 0.8621, 0.6906, 0.9622], ["O", 0.5328, 0.0115, 0.6326], ["O", 0.4566, 0.5152, 0.7418], ["Ta", 0.0158, 0.3336, 0.7457], ["O", 0.1912, 0.1516, 0.684], ["O", 0.3791, 0.1919, 0.8652], ["O", 0.6511, 0.8528, 0.9618], ["O", 0.7951, 0.4968, 0.9161], ["Sr", 0.0025, 0.1955, 0.6706], ["O", 0.6717, 0.3281, 0.6323], ["O", 0.7717, 0.8131, 0.9121], ["O", 0.7699, 0.2509, 0.9073], ["Sr", 0.4779, 0.9103, 0.7622], ["Ta", 0.3216, 0.9883, 0.939], ["O", 0.5192, 0.3604, 0.9136], ["O", 0.3343, 0.8434, 0.9202], ["O", 0.8266, 0.1736, 0.6316], ["O", 0.6217, 0.4163, 0.8535], ["O", 0.9186, 0.4266, 0.7532], ["Ta", 0.3553, 0.3435, 0.9392], ["O", 0.8731, 0.1534, 0.8455], ["O", 0.81, 0.2387, 0.6812], ["O", 0.7074, 0.98, 0.7861], ["Ta", 0.853, 0.1229, 0.8023], ["O", 0.1558, 0.854, 0.6341], ["O", 0.7896, 0.2552, 0.8003], ["Ta", 0.5604, 0.4794, 0.7149], ["O", 0.4917, 0.1163, 0.9186], ["O", 0.5964, 0.1377, 0.8437], ["Sr", 0.299, 0.3243, 0.7847], ["O", 0.5709, 0.2872, 0.795], ["O", 0.5569, 0.1206, 0.6838], ["Ta", 0.7836, 0.7397, 0.6579], ["O", 0.2058, 0.0278, 0.9134], ["O", 0.8081, 0.4914, 0.8039], ["O", 0.0133, 0.5287, 0.9604], ["O", 0.6672, 0.3194, 0.9631], ["O", 0.9507, 0.0181, 0.8162], ["O", 0.1273, 0.1474, 0.8647], ["Ta", 0.6717, 0.1794, 0.6501], ["O", 0.8516, 0.3815, 0.8554], ["O", 0.0686, 0.4098, 0.8892], ["O", 0.0496, 0.7129, 0.9064]]}, "structure_after_r2scan": {"lattice_angstrom": [[9.567, 5.524, 0.0], [-9.567, 5.524, 0.0], [0.0, 0.0, 47.205]], "sites_fractional": [["Ga", 0.0035, 0.5017, 0.588], ["Ga", 0.1696, 0.84, 0.5971], ["Ga", 0.0054, 0.0071, 0.5945], ["Ga", 0.172, 0.3354, 0.5952], ["Ga", 0.3411, 0.6701, 0.5937], ["Ga", 0.3354, 0.1661, 0.5953], ["Ga", 0.5034, 0.5031, 0.5953], ["Ga", 0.6729, 0.8344, 0.5968], ["Ga", 0.5033, 0.9995, 0.593], ["Ga", 0.6668, 0.3352, 0.5928], ["Ga", 0.838, 0.67, 0.5935], ["Ga", 0.8332, 0.1657, 0.5937], ["N", 0.1709, 0.6715, 0.5821], ["N", 0.3363, 0.9997, 0.5807], ["N", 0.1723, 0.1725, 0.5804], ["N", 0.3356, 0.5011, 0.5805], ["N", 0.508, 0.8344, 0.5808], ["N", 0.5003, 0.3355, 0.5812], ["N", 0.67, 0.6681, 0.5811], ["N", 0.8354, 0.0007, 0.5811], ["N", 0.6692, 0.1696, 0.5795], ["N", 0.8364, 0.502, 0.5803], ["N", 0.0039, 0.8376, 0.581], ["N", 0.0038, 0.3341, 0.5812], ["Ga", 0.1694, 0.67, 0.5393], ["Ga", 0.3336, 0.0002, 0.5398], ["Ga", 0.1678, 0.1676, 0.5396], ["Ga", 0.3337, 0.4996, 0.5396], ["Ga", 0.5023, 0.8339, 0.5396], ["Ga", 0.4987, 0.3334, 0.5398], ["Ga", 0.6664, 0.6672, 0.5399], ["Ga", 0.8331, 0.999, 0.5398], ["Ga", 0.6666, 0.1666, 0.5389], ["Ga", 0.8321, 0.5003, 0.5385], ["Ga", 0.0011, 0.8346, 0.5399], ["Ga", 0.0008, 0.3315, 0.539], ["N", 0.0, 0.5, 0.5258], ["N", 0.1667, 0.8333, 0.5258], ["N", 0.0, 0.0, 0.5258], ["N", 0.1667, 0.3333, 0.5258], ["N", 0.3333, 0.6667, 0.5258], ["N", 0.3333, 0.1667, 0.5258], ["N", 0.5, 0.5, 0.5258], ["N", 0.6667, 0.8333, 0.5258], ["N", 0.5, 0.0, 0.5258], ["N", 0.6667, 0.3333, 0.5258], ["N", 0.8333, 0.6667, 0.5258], ["N", 0.8333, 0.1667, 0.5258], ["Ga", 0.0, 0.5, 0.4843], ["Ga", 0.1667, 0.8333, 0.4843], ["Ga", 0.0, 0.0, 0.4843], ["Ga", 0.1667, 0.3333, 0.4843], ["Ga", 0.3333, 0.6667, 0.4843], ["Ga", 0.3333, 0.1667, 0.4843], ["Ga", 0.5, 0.5, 0.4843], ["Ga", 0.6667, 0.8333, 0.4843], ["Ga", 0.5, 0.0, 0.4843], ["Ga", 0.6667, 0.3333, 0.4843], ["Ga", 0.8333, 0.6667, 0.4843], ["Ga", 0.8333, 0.1667, 0.4843], ["N", 0.1667, 0.6667, 0.4708], ["N", 0.3333, 1.0, 0.4708], ["N", 0.1667, 0.1667, 0.4708], ["N", 0.3333, 0.5, 0.4708], ["N", 0.5, 0.8333, 0.4708], ["N", 0.5, 0.3333, 0.4708], ["N", 0.6667, 0.6667, 0.4708], ["N", 0.8333, 1.0, 0.4708], ["N", 0.6667, 0.1667, 0.4708], ["N", 0.8333, 0.5, 0.4708], ["N", 0.0, 0.8333, 0.4708], ["N", 1.0, 0.3333, 0.4708], ["Ga", 0.1667, 0.6667, 0.4293], ["Ga", 0.3333, 1.0, 0.4293], ["Ga", 0.1667, 0.1667, 0.4293], ["Ga", 0.3333, 0.5, 0.4293], ["Ga", 0.5, 0.8333, 0.4293], ["Ga", 0.5, 0.3333, 0.4293], ["Ga", 0.6667, 0.6667, 0.4293], ["Ga", 0.8333, 1.0, 0.4293], ["Ga", 0.6667, 0.1667, 0.4293], ["Ga", 0.8333, 0.5, 0.4293], ["Ga", 0.0, 0.8333, 0.4293], ["Ga", 1.0, 0.3333, 0.4293], ["N", 0.0, 0.5, 0.4158], ["N", 0.1667, 0.8333, 0.4158], ["N", 0.0, 0.0, 0.4158], ["N", 0.1667, 0.3333, 0.4158], ["N", 0.3333, 0.6667, 0.4158], ["N", 0.3333, 0.1667, 0.4158], ["N", 0.5, 0.5, 0.4158], ["N", 0.6667, 0.8333, 0.4158], ["N", 0.5, 0.0, 0.4158], ["N", 0.6667, 0.3333, 0.4158], ["N", 0.8333, 0.6667, 0.4158], ["N", 0.8333, 0.1667, 0.4158], ["Ga", 0.0, 0.5, 0.3743], ["Ga", 0.1667, 0.8333, 0.3743], ["Ga", 0.0, 0.0, 0.3743], ["Ga", 0.1667, 0.3333, 0.3743], ["Ga", 0.3333, 0.6667, 0.3743], ["Ga", 0.3333, 0.1667, 0.3743], ["Ga", 0.5, 0.5, 0.3743], ["Ga", 0.6667, 0.8333, 0.3743], ["Ga", 0.5, 0.0, 0.3743], ["Ga", 0.6667, 0.3333, 0.3743], ["Ga", 0.8333, 0.6667, 0.3743], ["Ga", 0.8333, 0.1667, 0.3743], ["N", 0.1667, 0.6667, 0.3607], ["N", 0.3333, 1.0, 0.3607], ["N", 0.1667, 0.1667, 0.3607], ["N", 0.3333, 0.5, 0.3607], ["N", 0.5, 0.8333, 0.3607], ["N", 0.5, 0.3333, 0.3607], ["N", 0.6667, 0.6667, 0.3607], ["N", 0.8333, 1.0, 0.3607], ["N", 0.6667, 0.1667, 0.3607], ["N", 0.8333, 0.5, 0.3607], ["N", 0.0, 0.8333, 0.3607], ["N", 1.0, 0.3333, 0.3607], ["H", 0.3333, 1.0, 0.3391], ["H", 0.1667, 0.1667, 0.3391], ["H", 0.3333, 0.5, 0.3391], ["H", 0.5, 0.8333, 0.3391], ["H", 0.6667, 0.6667, 0.3391], ["H", 0.6667, 0.1667, 0.3391], ["H", 0.8333, 0.5, 0.3391], ["H", 0.0, 0.8333, 0.3391], ["H", 1.0, 0.3333, 0.3391], ["Ga", 0.9989, 0.4996, 0.9996], ["Ga", 0.1619, 0.8317, 0.0004], ["Ga", 0.9918, 0.9946, 0.9971], ["Ga", 0.1657, 0.3303, 0.9982], ["Ga", 0.3294, 0.663, 0.0032], ["Ga", 0.3302, 0.1658, 0.0002], ["Ga", 0.496, 0.4989, 0.0001], ["Ga", 0.6626, 0.8326, 0.0007], ["Ga", 0.4955, 0.996, 0.0027], ["Ga", 0.6639, 0.3303, 0.0022], ["Ga", 0.8314, 0.6671, 0.0006], ["Ga", 0.8281, 0.1606, 0.9972], ["N", 0.163, 0.666, 0.0142], ["N", 0.329, 0.9999, 0.014], ["N", 0.1603, 0.161, 0.0122], ["N", 0.3288, 0.4944, 0.0143], ["N", 0.4976, 0.8311, 0.0154], ["N", 0.4967, 0.332, 0.0138], ["N", 0.663, 0.665, 0.013], ["N", 0.8304, 0.9983, 0.0134], ["N", 0.6655, 0.1628, 0.0137], ["N", 0.8316, 0.4988, 0.0137], ["N", 0.9974, 0.8348, 0.0138], ["N", 0.9969, 0.3297, 0.0111], ["Ga", 0.1658, 0.6668, 0.0552], ["Ga", 0.3323, 0.0001, 0.0552], ["Ga", 0.165, 0.1653, 0.054], ["Ga", 0.3325, 0.4984, 0.0552], ["Ga", 0.5004, 0.8332, 0.0559], ["Ga", 0.4992, 0.3331, 0.0551], ["Ga", 0.6662, 0.6666, 0.0547], ["Ga", 0.8337, 0.0003, 0.0544], ["Ga", 0.6676, 0.1659, 0.055], ["Ga", 0.8338, 0.5005, 0.055], ["Ga", 0.9999, 0.8347, 0.0547], ["Ga", 0.9996, 0.3324, 0.0537], ["N", 0.0, 0.5, 0.0686], ["N", 0.1667, 0.8333, 0.0686], ["N", 0.0, 0.0, 0.0686], ["N", 0.1667, 0.3333, 0.0686], ["N", 0.3333, 0.6667, 0.0686], ["N", 0.3333, 0.1667, 0.0686], ["N", 0.5, 0.5, 0.0686], ["N", 0.6667, 0.8333, 0.0686], ["N", 0.5, 0.0, 0.0686], ["N", 0.6667, 0.3333, 0.0686], ["N", 0.8333, 0.6667, 0.0686], ["N", 0.8333, 0.1667, 0.0686], ["Ga", 0.0, 0.5, 0.11], ["Ga", 0.1667, 0.8333, 0.11], ["Ga", 0.0, 0.0, 0.11], ["Ga", 0.1667, 0.3333, 0.11], ["Ga", 0.3333, 0.6667, 0.11], ["Ga", 0.3333, 0.1667, 0.11], ["Ga", 0.5, 0.5, 0.11], ["Ga", 0.6667, 0.8333, 0.11], ["Ga", 0.5, 0.0, 0.11], ["Ga", 0.6667, 0.3333, 0.11], ["Ga", 0.8333, 0.6667, 0.11], ["Ga", 0.8333, 0.1667, 0.11], ["N", 0.1667, 0.6667, 0.1236], ["N", 0.3333, 1.0, 0.1236], ["N", 0.1667, 0.1667, 0.1236], ["N", 0.3333, 0.5, 0.1236], ["N", 0.5, 0.8333, 0.1236], ["N", 0.5, 0.3333, 0.1236], ["N", 0.6667, 0.6667, 0.1236], ["N", 0.8333, 1.0, 0.1236], ["N", 0.6667, 0.1667, 0.1236], ["N", 0.8333, 0.5, 0.1236], ["N", 0.0, 0.8333, 0.1236], ["N", 1.0, 0.3333, 0.1236], ["Ga", 0.1667, 0.6667, 0.1651], ["Ga", 0.3333, 1.0, 0.1651], ["Ga", 0.1667, 0.1667, 0.1651], ["Ga", 0.3333, 0.5, 0.1651], ["Ga", 0.5, 0.8333, 0.1651], ["Ga", 0.5, 0.3333, 0.1651], ["Ga", 0.6667, 0.6667, 0.1651], ["Ga", 0.8333, 1.0, 0.1651], ["Ga", 0.6667, 0.1667, 0.1651], ["Ga", 0.8333, 0.5, 0.1651], ["Ga", 0.0, 0.8333, 0.1651], ["Ga", 1.0, 0.3333, 0.1651], ["N", 0.0, 0.5, 0.1786], ["N", 0.1667, 0.8333, 0.1786], ["N", 0.0, 0.0, 0.1786], ["N", 0.1667, 0.3333, 0.1786], ["N", 0.3333, 0.6667, 0.1786], ["N", 0.3333, 0.1667, 0.1786], ["N", 0.5, 0.5, 0.1786], ["N", 0.6667, 0.8333, 0.1786], ["N", 0.5, 0.0, 0.1786], ["N", 0.6667, 0.3333, 0.1786], ["N", 0.8333, 0.6667, 0.1786], ["N", 0.8333, 0.1667, 0.1786], ["Ga", 0.0, 0.5, 0.2201], ["Ga", 0.1667, 0.8333, 0.2201], ["Ga", 0.0, 0.0, 0.2201], ["Ga", 0.1667, 0.3333, 0.2201], ["Ga", 0.3333, 0.6667, 0.2201], ["Ga", 0.3333, 0.1667, 0.2201], ["Ga", 0.5, 0.5, 0.2201], ["Ga", 0.6667, 0.8333, 0.2201], ["Ga", 0.5, 0.0, 0.2201], ["Ga", 0.6667, 0.3333, 0.2201], ["Ga", 0.8333, 0.6667, 0.2201], ["Ga", 0.8333, 0.1667, 0.2201], ["N", 0.1667, 0.6667, 0.2336], ["N", 0.3333, 1.0, 0.2336], ["N", 0.1667, 0.1667, 0.2336], ["N", 0.3333, 0.5, 0.2336], ["N", 0.5, 0.8333, 0.2336], ["N", 0.5, 0.3333, 0.2336], ["N", 0.6667, 0.6667, 0.2336], ["N", 0.8333, 1.0, 0.2336], ["N", 0.6667, 0.1667, 0.2336], ["N", 0.8333, 0.5, 0.2336], ["N", 0.0, 0.8333, 0.2336], ["N", 1.0, 0.3333, 0.2336], ["H", 0.3333, 1.0, 0.2552], ["H", 0.1667, 0.1667, 0.2552], ["H", 0.3333, 0.5, 0.2552], ["H", 0.5, 0.8333, 0.2552], ["H", 0.6667, 0.6667, 0.2552], ["H", 0.6667, 0.1667, 0.2552], ["H", 0.8333, 0.5, 0.2552], ["H", 0.0, 0.8333, 0.2552], ["H", 1.0, 0.3333, 0.2552], ["O", 0.4346, 0.6712, 0.9127], ["O", 0.5638, 0.5863, 0.8769], ["O", 0.3166, 0.1402, 0.6333], ["O", 0.3371, 0.1675, 0.9596], ["O", 0.6955, 0.488, 0.7436], ["O", 0.6672, 0.2148, 0.7482], ["O", 0.4555, 0.9617, 0.9645], ["O", 0.4951, 0.5189, 0.634], ["O", 0.257, 0.1411, 0.7448], ["O", 0.2662, 0.9013, 0.8594], ["O", 0.3565, 0.3937, 0.8367], ["Ta", 0.8929, 0.2658, 0.8802], ["O", 0.3581, 0.6709, 0.6322], ["O", 0.1569, 0.8395, 0.9611], ["O", 0.0314, 0.0396, 0.6323], ["Ta", 0.163, 0.0117, 0.6559], ["Ta", 0.4684, 0.8076, 0.9413], ["O", 0.3871, 0.8708, 0.8088], ["Ta", 0.1942, 0.0202, 0.8744], ["O", 0.8536, 0.1619, 0.7253], ["O", 0.4837, 0.4815, 0.961], ["Ta", 0.9624, 0.6381, 0.9399], ["O", 0.4949, 0.2998, 0.7062], ["O", 0.2017, 0.416, 0.7555], ["Ta", 0.6483, 0.1171, 0.713], ["Ta", 0.9242, 0.0016, 0.8558], ["O", 0.1982, 0.3213, 0.9599], ["Ta", 0.7396, 0.3826, 0.7698], ["O", 0.9986, 0.8763, 0.863], ["Sr", 0.8229, 0.6287, 0.8748], ["Ta", 0.3382, 0.5133, 0.6528], ["O", 0.0996, 0.3745, 0.7085], ["Ta", 0.4392, 0.9375, 0.8435], ["O", 0.27, 0.5873, 0.6814], ["O", 0.1816, 0.3641, 0.6349], ["Ta", 0.6885, 0.3242, 0.8291], ["O", 0.8958, 0.0901, 0.898], ["Ta", 0.4313, 0.3819, 0.8694], ["Ta", 0.8165, 0.9908, 0.9348], ["O", 0.2272, 0.9442, 0.689], ["Ta", 0.6458, 0.3034, 0.9257], ["O", 0.4365, 0.0375, 0.7283], ["O", 0.8135, 0.1279, 0.9583], ["Sr", 0.2224, 0.6463, 0.8864], ["O", 0.411, 0.4816, 0.69], ["O", 0.9496, 0.983, 0.9584], ["Ta", 0.3287, 0.1137, 0.7131], ["Sr", 0.3654, 0.8413, 0.6746], ["O", 0.4734, 0.8114, 0.8634], ["O", 0.9514, 0.8834, 0.6741], ["Ta", 0.2954, 0.5189, 0.7206], ["O", 0.3081, 0.3678, 0.9015], ["O", 0.7328, 0.8568, 0.8572], ["O", 0.6253, 0.9296, 0.9141], ["O", 0.9884, 0.2009, 0.7764], ["O", 0.3338, 0.6881, 0.7323], ["O", 0.6929, 0.6282, 0.6894], ["Ta", 0.6068, 0.7678, 0.8884], ["O", 0.3465, 0.6661, 0.9651], ["O", 0.7072, 0.8277, 0.6357], ["O", 0.8415, 0.6594, 0.6324], ["O", 0.6012, 0.9368, 0.7118], ["O", 0.8556, 0.6877, 0.9624], ["O", 0.5312, 0.0035, 0.6312], ["O", 0.4584, 0.5115, 0.7416], ["Ta", 0.9983, 0.3143, 0.7442], ["O", 0.2078, 0.156, 0.684], ["O", 0.3684, 0.1793, 0.8668], ["O", 0.6451, 0.8459, 0.9617], ["O", 0.8013, 0.4984, 0.9195], ["Sr", 0.9811, 0.1801, 0.6735], ["O", 0.6669, 0.3288, 0.6316], ["O", 0.7636, 0.8062, 0.9115], ["O", 0.7598, 0.242, 0.9073], ["Sr", 0.4725, 0.8837, 0.7619], ["Ta", 0.3202, 0.9853, 0.9384], ["O", 0.5199, 0.3612, 0.9135], ["O", 0.3317, 0.8406, 0.9194], ["O", 0.8246, 0.174, 0.6321], ["O", 0.6125, 0.4028, 0.854], ["O", 0.9279, 0.4296, 0.7548], ["Ta", 0.3501, 0.3384, 0.9393], ["O", 0.8728, 0.1535, 0.8455], ["O", 0.7814, 0.2302, 0.6819], ["O", 0.6902, 0.9664, 0.788], ["Ta", 0.8415, 0.1109, 0.8026], ["O", 0.1686, 0.8555, 0.6354], ["O", 0.7831, 0.2485, 0.8011], ["Ta", 0.569, 0.4858, 0.7151], ["O", 0.4862, 0.1163, 0.9201], ["O", 0.582, 0.1257, 0.8417], ["Sr", 0.3284, 0.3196, 0.7837], ["O", 0.5686, 0.2949, 0.794], ["O", 0.5292, 0.1064, 0.6795], ["Ta", 0.7899, 0.7488, 0.6583], ["O", 0.1972, 0.0159, 0.9135], ["O", 0.8093, 0.4873, 0.805], ["O", 0.0121, 0.5274, 0.9608], ["O", 0.6602, 0.311, 0.9639], ["O", 0.9373, 0.0068, 0.8169], ["O", 0.1176, 0.1361, 0.8652], ["Ta", 0.6634, 0.1772, 0.6489], ["O", 0.841, 0.3754, 0.8561], ["O", 0.0608, 0.4036, 0.8895], ["O", 0.0465, 0.707, 0.9051]]}, "definitions": "The barrier for holes is the channel's valence edge less the insulator's, and that for electrons is the insulator's conduction edge less the channel's. By our own rule, the glass's valence edge passes over one filled level for every 20 anions, which in oxides usually puts it 0.2 to 0.7 eV under the highest, and with nitrogen can put it further. Its conduction edge passes over up to as many empty levels that are spread over fewer than ten atoms.", "run_times": ["r²SCAN and HSE06 on the channel's crystal (4 atoms): 11 s on 16 vCPUs (Intel Xeon).", "melt, quench and vibrations of the glass with PET-MAD, 6 runs (96 atoms): 1,939 to 2,238 s each on 4 vCPUs (AMD EPYC).", "r²SCAN relaxation of the glass in the DFT code, 6 runs (96 atoms): 175 to 608 s each on 16 vCPUs (AMD EPYC, Intel Xeon).", "levels of the glass in the DFT code, once with HSE06 and twice with dielectric-dependent PBE0, 6 runs (96 atoms): 215 to 542 s each on 16 vCPUs (AMD EPYC, Intel Xeon).", "melt and quench of the insulator on the channel with PET-MAD, 10 runs (273 atoms): 1,073 to 4,986 s each on 16 vCPUs (AMD EPYC).", "r²SCAN relaxation of the stack in the DFT code, 10 runs (363 atoms): 387 to 642 s each on 16 vCPUs (AMD EPYC, Intel Xeon)."]}